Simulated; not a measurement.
{"formula": "FeV2O4", "space_group": "I4_1/a", "property": "surface energy and band edges", "of": {"face": "(1 0 1)", "termination": "half a plane of V, with Fe at 0.61 Å beneath it as cut"}, "method": {"name": "r²SCAN+U (U = 2.5 eV on Fe and 1 eV on V) on a slab", "program": "dft", "known_error": "Magnets with a gap are untested, and on ten faces of other crystals ionisation energies were on average 0.8 eV too low in r²SCAN and 0.4 eV off in HSE06, and up to 1.7 and 1.1 too low. No slab in those tests had a U."}, "notes": ["Those differ slightly, which adds to the error of any difference between the runs, and can by itself fail a check.", "The slab was started in the crystal's magnetic order, and no other was tried at the face.", "The band edges are the crystal's own, and leave out the face's states in the gap.", "The moments are sizes, for each element's outermost atoms, however deep those lie. Each is within a sphere whose radius is about 0.4 of its atom's shortest bond, so a change in that bond at the face changes the value by that alone.", "The cut leaves half of one plane on each side, and a face that ends in a whole plane can have very different values.", "The cut breaks 9.6 V–O (2.00 to 2.07 Å) and 6.4 Fe–O (2.01 Å) bonds per nm², for the two new faces together.", "The slab is bare and stoichiometric. A learned potential (PET-OMat) chose its cut and starting positions, from which r²SCAN+U relaxed it, with its middle held. A reconstruction may have been missed.", "The remaining notes are on the crystal's structure and ground state.", "A non-collinear magnetic order, of which none was calculated, may be lower.", "In our tests on oxides, the gap in r²SCAN with a U missed measured ones by 0.5 eV on average, and was about as often too wide as too narrow.", "r²SCAN+U can choose the wrong magnetic order, or give one to a crystal that really has none.", "With a U, an order of the d orbitals can distort a crystal far more than it really does."], "caution": "Some of these results are doubtful; see the notes after them.", "values": {"surface_energy_J_per_m2": 1.41, "ionisation_energy_eV": 3.63, "electron_affinity_eV": 2.58, "gap_at_face_eV": 0.46, "empty_surface_states_below_conduction_bottom_eV": 0.59, "tensile_surface_stress_averaged_over_directions_N_per_m": -0.2, "outer_atoms_move_out_from_slab_middle_A": {"V": -0.04}, "moment_within_spheres_of_topmost_atoms_μB": {"V": 1.99, "Fe": 3.21}, "their_moment_within_spheres_in_the_crystal_μB": {"V": 1.53, "Fe": 3.32}}, "structure": {"origin_choice": 2, "cell": {"a": 5.997, "c": 8.474}, "sites": [["Fe", "4a", 0, 0.25, 0.125], ["V", "8d", 0, 0, 0.5], ["O", "16f", 0.0079, 0.0209, 0.7363]], "relaxed_in": "r²SCAN+U (U = 2.5 eV on Fe and 1 eV on V)", "starting_structure": "a measured one from the Crystallography Open Database", "slab": {"atoms": 140, "thickness_A": 24.5, "surface_cell": {"a": 5.99, "b": 10.39, "gamma": 90.0}}}, "ground_state": {"method": "r²SCAN+U", "program": "dft", "energy_above_hull_meV_per_atom": 0, "magnetic_order": "ferrimagnetic"}, "notes_on_the_results": {"notes": ["A calculation of the band edges in HSE06 failed.", "In the slab's middle, the orbitals that have a U started from the crystal's own filling. Near its faces they went on from a thinner slab's, which had started from that too. The free atoms were slightly shaken. Some or all of the outer Fe and V ions ended in another filling than the crystal's. The outer ions' other fillings weren't searched, and one may lie lower.", "The remaining notes are on the crystal's structure and ground state.", "The crystal's structure is within 0.1 Å of space group Fd-3m.", "The crystal's relaxation began in space group Fd-3m with 14 atoms in the primitive cell, and didn't keep that symmetry.", "The lowest calculated mixture of competing phases rests on the fitted energy of Fe, with which that metal's compounds are usually off by 0.1 eV for each of its atoms, and seldom by over 0.3. Alloys and other metal-rich compounds of Fe are left out in r²SCAN+U, and one of them might lower the mixture."]}, "run_times": {"this_property": ["The learned potential PET-OMat, first guess at the structure, which DFT may not use (14 atoms): 10 s on 4 vCPUs (Intel Xeon).", "The learned potential PET-OMat, screening and relaxations of candidate slabs, 3 runs (at most 96 atoms): from 2.1 min (1 face) to 7.4 min (13 faces) on 16 vCPUs, summing to 14 min.", "r²SCAN+U single point, 2 runs (70 atoms, 16 k-points, spin-polarised, cell with vacuum): 26 min to 1.8 h each on 32 vCPUs.", "r²SCAN+U single point, 11 runs (spin-polarised): from 13 s (14 atoms, 96 k-points) to 10 min (140 atoms, 15 k-points, cell with vacuum) on 16 vCPUs (AMD EPYC), summing to 26 min.", "r²SCAN+U single point (140 atoms, 16 k-points, spin-polarised, cell with vacuum): 7.2 min on 32 vCPUs (AMD EPYC).", "r²SCAN+U single point, out of memory, 3 runs (spin-polarised, cell with vacuum): from 12 s (140 atoms, 9 k-points) to 27 s (70 atoms, 100 k-points) on 32 vCPUs (AMD EPYC), summing to 59 s.", "r²SCAN+U single point, out of memory (70 atoms, 16 k-points, spin-polarised, cell with vacuum): 8 s on 16 vCPUs (AMD EPYC).", "r²SCAN+U relaxation in a fixed cell, 5 runs (spin-polarised): from 86 s (28 atoms, 40 k-points, 6 steps) to 19 min (84 atoms, 4 k-points, cell with vacuum, 19 steps) on 16 vCPUs (AMD EPYC), summing to 28 min.", "r²SCAN+U relaxation in a fixed cell, 2 runs (140 atoms, spin-polarised, cell with vacuum): 15 min (12 k-points, 7 steps) and 16 min (9 k-points, 9 steps) on 32 vCPUs (AMD EPYC).", "r²SCAN+U single point with band energies (140 atoms, 16 k-points, bands at 20 k-points, spin-polarised, cell with vacuum): 12 min on 32 vCPUs (AMD EPYC).", "r²SCAN+U single point with band energies (14 atoms, 48 k-points, bands at 1 k-point, spin-polarised): 17 s on 4 vCPUs (AMD EPYC).", "r²SCAN+U single point with band energies (140 atoms, 15 k-points, bands at 22 k-points, spin-polarised, cell with vacuum): 18 min on 16 vCPUs (AMD EPYC).", "HSE06 single point with band energies (14 atoms, 48 k-points, bands at 5 k-points, spin-polarised): 94 s on 16 vCPUs (AMD EPYC).", "HSE06 single point, with its SCF unconverged, 4 runs (84 atoms, spin-polarised, cell with vacuum): from 17 min (4 k-points) to 23 min (6 k-points) on 32 vCPUs (AMD EPYC), summing to 82 min.", "r²SCAN+U single point, with its SCF unconverged, 3 runs (70 atoms, 16 k-points, spin-polarised, cell with vacuum): 28 to 99 min each on 16 vCPUs (AMD EPYC), summing to 2.8 h.", "r²SCAN+U single point, with its SCF unconverged, 4 runs (spin-polarised, cell with vacuum): from 53 min to 2.7 h (both of those: 140 atoms, 9 k-points) on 32 vCPUs, summing to 7.5 h.", "r²SCAN+U relaxation in a fixed cell (84 atoms, 6 k-points, spin-polarised, cell with vacuum, 13 steps): 2.0 h on 16 vCPUs (AMD EPYC).", "Together these used 482 vCPU-hours.", "These runs were for 6 cuts of its faces together."]}}